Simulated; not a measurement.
{"formula": "MgNb2Ru5B2", "space_group": "P4/mbm", "property": "Bader charges", "method": {"name": "r²SCAN, with Bader's analysis of the density", "program": "our DFT code", "known_error": "In our tests on over 100 crystals, our DFT code's and VASP's mean charges of an element differed by 0.01 e in the median, and by about 0.3 e at most, in perchlorates, where our DFT code's match a calculation with all the electrons."}, "notes": ["Sites are numbered by element in the order of the structure's list, and are given only where an element's atoms differ by 0.05 e or more.", "A Bader charge is not an oxidation state: in a salt it's usually smaller, and in an alloy it also counts how the atoms share the space.", "Our own script averages the atoms' charges, and gives any maximum of the density on a bond between two like atoms of a non-metal or metalloid to those atoms.", "Electrons between the atoms, as in an electride, count as an atom's unless the density has a maximum there."], "structure": {"cell": {"a": 9.265, "c": 3.026}, "sites": [["Mg", "2a", 0, 0, 0], ["Nb", "4g", 0.1765, 0.6765, 0], ["Ru", "2c", 0, 0.5, 0.5], ["Ru", "8j", 0.0716, 0.2181, 0.5], ["B", "4g", 0.3745, 0.8745, 0]], "relaxed_in": "r²SCAN", "starting_structure": "a calculated one from the Alexandria database"}, "values": {"mean_charges_e": {"Mg": 1.57, "Nb": 1.37, "Ru": -0.77, "B": -0.24}, "charges_of_unlike_sites_e": {"Ru1": -0.45, "Ru2": -0.84}, "mean_basin_volumes_Å3": {"Mg": 4.7, "Nb": 13.0, "Ru": 17.0, "B": 7.1}}, "ground_state": {"method": "r²SCAN", "program": "our DFT code", "energy_above_hull_meV_per_atom": 20, "magnetic_order": "none"}, "run_times": {"this_property": ["Our DFT code, r²SCAN single point with Bader charges (20 atoms, 352 k-points): 36 s on 16 vCPUs (Intel Xeon)."]}}